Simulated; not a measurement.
{"formula": "ScZr3C4", "space_group": "P2/c", "property": "relaxed structure and formation energy", "method": {"name": "r²SCAN", "program": "dft", "known_error": "On alloys and other crystals with few anions or none in our tests, it missed measured formation enthalpies by 0.05 eV per atom and volumes by 1.5% on average. Its competing phases and elements may have used any of our builds. Put on one zero, their energies agreed within 0.13 meV per atom in nine of ten, but about one magnetic run in fifty ended in another state."}, "notes": ["A learned potential took the relaxation's first steps, and DFT finished it. No distortion of lower symmetry was looked for, except any that an order of spins or orbitals brings, so the crystal may be unstable against one.", "The hull is built from a list of measured and predicted phases of these elements, in the same method. Most of those were relaxed by a learned potential and then loosely by DFT, which in a few left the potential's cell as it was.", "In our tests the cohesive energies of 22 transition metals missed by 0.4 eV per atom on average, and a compound carries its elements' errors in proportion.", "The states at the Fermi level are averaged over about 0.1 eV.", "A label such as Zr1 counts that element's sites, in the structure's order.", "Our list of phases has no other structure of this formula, so none was compared."], "structure": {"cell": {"a": 5.759, "b": 6.65, "c": 5.762, "beta": 109.52}, "sites": [["Sc", "2e", 0, 0.1241, 0.25], ["Zr", "2e", 0, 0.6265, 0.25], ["Zr", "2f", 0.5, 0.3736, 0.25], ["Zr", "2f", 0.5, 0.8764, 0.25], ["C", "4g", 0.2502, 0.3766, 0.5019], ["C", "4g", 0.2538, 0.1271, 0.9989]], "relaxed_in": "r²SCAN", "before_relaxation": {"source": "a calculated one from the Alexandria database", "space_group": "P2/c", "cell": {"a": 5.776, "b": 6.662, "c": 5.78, "beta": 109.58}, "sites": [["Sc", "2e", 0, 0.1242, 0.25], ["Zr", "2e", 0, 0.6264, 0.25], ["Zr", "2f", 0.5, 0.3738, 0.25], ["Zr", "2f", 0.5, 0.8762, 0.25], ["C", "4g", 0.2501, 0.3762, 0.5014], ["C", "4g", 0.2528, 0.1267, 0.9991]]}}, "values": {"formation_energy_eV_per_atom": -0.849, "energy_above_hull_meV_per_atom": 53, "cohesive_energy_eV_per_atom": 7.29, "band_gap_eV": 0.0, "states_at_fermi_level_per_eV_per_atom": 0.29, "unenhanced_sommerfeld_coefficient_mJ_per_K2_per_mol_of_atoms": 0.68, "density_g_per_cm3": 5.86, "volume_Å3_per_atom": 13.0, "magnetic_order": "none", "dimensions_of_bonding": 3, "is_polar": false, "nearest_neighbours_Å": {"Zr–C": 2.33, "Sc–C": 2.36}, "neighbours": {"Sc": "6 C (2 at 2.36, 2 at 2.37 and 2 at 2.38 Å), 10 Zr (1 at 3.31, 8 at 3.32 and 1 at 3.34 Å) and 2 Sc at 3.32 Å [ScC₆ octahedron]", "Zr1": "6 C (4 at 2.34 and 2 at 2.36 Å), 4 Sc (1 at 3.31, 2 at 3.32 and 1 at 3.34 Å) and 8 Zr (4 at 3.32, 2 at 3.33 and 2 at 3.34 Å) [ZrC₆ octahedron]", "Zr2": "6 C (2 at 2.33, 2 at 2.34 and 2 at 2.36 Å), 10 Zr at 3.31 to 3.34 Å and 2 Sc at 3.32 Å [ZrC₆ octahedron]", "Zr3": "6 C (2 at 2.33, 2 at 2.35 and 2 at 2.36 Å), 8 Zr at 3.31 to 3.34 Å and 4 Sc at 3.32 Å [ZrC₆ octahedron]", "C1": "5 Zr (2 at 2.34 and 3 at 2.36 Å) and 1 Sc at 2.37 Å", "C2": "4 Zr (2 at 2.33, 1 at 2.34 and 1 at 2.35 Å) and 2 Sc at 2.36 and 2.38 Å"}, "lowest_mixture_of_other_formulas": [{"formula": "ZrC", "space_group": "Fm-3m", "share_of_atoms": 0.75, "formation_energy_eV_per_atom": -1.003, "structure_is_from": "the Materials Project"}, {"formula": "Sc15C19", "space_group": "P4/mnc", "share_of_atoms": 0.137, "formation_energy_eV_per_atom": -0.563, "structure_is_from": "the Materials Project"}, {"formula": "Sc4C3", "space_group": "I-43d", "share_of_atoms": 0.113, "formation_energy_eV_per_atom": -0.641, "structure_is_from": "the Materials Project"}], "energy_above_that_mixture_meV_per_atom": 53}, "notes_on_the_results": {"notes": ["Through its 6 C, Sc shares edges with 2 Sc and 10 Zr, and corners with 6 Zr. Through its 6 C, Zr1 shares edges with 4 Sc and 8 Zr, and corners with 6 Zr (Zr–C–Zr 179°). Through its 6 C, Zr2 shares edges with 2 Sc and 10 Zr, and corners with 4 Sc and 2 Zr (Zr–C–Zr 179°). Through its 6 C, Zr3 shares edges with 4 Sc and 8 Zr, and corners with 2 Sc and 4 Zr (Zr–C–Zr 179°).", "The formation energy is relative to hcp Sc (ferromagnetic in r²SCAN, unlike the real metal; the moments lower that metal by about 40 meV per Sc atom), ω-Zr (lower in r²SCAN than its usual form) and graphite.", "No lower state came from starting with parallel spins."]}, "run_times": {"relaxation_and_ground_state": ["The learned potential PET-MAD, first guess at the structure, which DFT may not use (16 atoms): 12 s on 4 vCPUs (Intel Xeon).", "r²SCAN single point, 2 runs (16 atoms): 15 s (160 k-points, light settings) and 18 s (48 k-points, spin-polarised) on 4 vCPUs (AMD EPYC).", "r²SCAN single point, 3 runs (16 atoms): from 8 s (160 k-points, spin-polarised, light settings) to 23 s (432 k-points) on 16 vCPUs, summing to 40 s.", "r²SCAN relaxation, 2 runs (16 atoms): 18 s (192 k-points, 5 steps) and 22 s (432 k-points, 4 steps) on 16 vCPUs (Intel Xeon).", "r²SCAN single point with band energies (16 atoms, 210 k-points, bands at 318 k-points): 18 s on 16 vCPUs (Intel Xeon).", "Together these used 29 vCPU-minutes."]}}